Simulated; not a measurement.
{"formula": "SrCa2Ir", "space_group": "Cmcm", "property": "relaxed structure and formation energy", "method": {"name": "r²SCAN", "program": "our DFT code", "known_error": "On alloys and other crystals with few anions or none in our tests, it missed measured formation enthalpies by 0.05 eV per atom and volumes by 1.5% on average. Its competing phases and elements may have used any of our builds. Put on one zero, their energies agreed within 0.13 meV per atom in nine of ten, but about one magnetic run in fifty ended in another state."}, "notes": ["A learned potential took the relaxation's first steps, and DFT finished it. No distortion of lower symmetry was looked for, except any that an order of spins or orbitals brings, so the crystal may be unstable against one.", "The values with spin–orbit coupling rest on a further run, with no atom moved. All the others leave it out. In our tests on six compounds, our DFT code and VASP differed by 0.01 eV per atom on average in the coupling's effect on the formation energy.", "The hull is built from a list of measured and predicted phases of these elements, in the same method. Most of those were relaxed by a learned potential and then loosely by DFT, which in a few left the potential's cell as it was.", "In our tests the cohesive energies of 22 transition metals missed by 0.4 eV per atom on average, and a compound carries its elements' errors in proportion.", "The states at the Fermi level are averaged over about 0.1 eV.", "The formation energy is relative to fcc Sr (ferromagnetic in r²SCAN, unlike the real metal; the moments lower that metal by about 8 meV per Sr atom), fcc Ca and fcc Ir.", "Our list of phases has no other structure of this formula, so none was compared."], "values": {"formation_energy_eV_per_atom": -0.269, "energy_above_hull_meV_per_atom": 26, "cohesive_energy_eV_per_atom": 3.54, "band_gap_eV": 0.0, "states_at_fermi_level_per_eV_per_atom": 0.55, "unenhanced_sommerfeld_coefficient_mJ_per_K2_per_mol_of_atoms": 1.3, "density_g_per_cm3": 4.8, "volume_Å3_per_atom": 31.14, "magnetic_order": "none", "formation_energy_with_spin_orbit_eV_per_atom": -0.242, "band_gap_with_spin_orbit_eV": 0.0, "states_at_fermi_level_with_spin_orbit_per_eV_per_atom": 0.57, "dimensions_of_bonding": 3, "is_polar": false, "nearest_neighbours_Å": {"Ca–Ir": 2.95, "Sr–Ir": 3.09}, "neighbours": {"Sr": "2 Ir at 3.09 Å (87° apart) and 10 Ca (2 at 3.76, 4 at 3.80 and 4 at 3.98 Å)", "Ca": "3 Ir (2 at 2.95 and 1 at 3.19 Å), 3 Ca at 3.38 Å and 5 Sr (1 at 3.76, 2 at 3.80 and 2 at 3.98 Å)", "Ir": "6 Ca (4 at 2.95 and 2 at 3.19 Å) and 2 Sr at 3.09 Å"}, "lowest_mixture_of_other_formulas": [{"formula": "Ca5Ir2", "space_group": "C2/c", "share_of_atoms": 0.693, "formation_energy_eV_per_atom": -0.347, "structure_is_from": "Alexandria"}, {"formula": "Sr6Ir", "space_group": "Pnma", "share_of_atoms": 0.292, "formation_energy_eV_per_atom": -0.158, "structure_is_from": "Alexandria"}, {"formula": "CaIr2", "space_group": "P6_3/mmc", "share_of_atoms": 0.016, "formation_energy_eV_per_atom": -0.545, "structure_is_by_analogy": true}], "energy_above_that_mixture_meV_per_atom": 26}, "structure": {"cell": {"a": 4.271, "b": 12.529, "c": 9.312}, "sites": [["Sr", "4c", 0, 0.0737, 0.25], ["Ca", "8f", 0, 0.3417, 0.0683], ["Ir", "4c", 0, 0.7522, 0.25]], "relaxed_in": "r²SCAN", "before_relaxation": {"source": "a calculated one from the Alexandria database", "space_group": "Cmcm", "cell": {"a": 4.317, "b": 12.348, "c": 9.342}, "sites": [["Sr", "4c", 0, 0.0706, 0.25], ["Ca", "8f", 0, 0.3429, 0.0669], ["Ir", "4c", 0, 0.7538, 0.25]]}}, "notes_on_the_results": {"notes": ["The relaxed crystal is itself among the listed phases, one from Alexandria.", "No moments survive from a start with parallel spins."]}, "run_times": {"relaxation_and_ground_state": ["The learned potential PET-MAD, first guess at the structure, which DFT may not use (8 atoms): 14 s on 4 vCPUs (Intel Xeon).", "Our DFT code, r²SCAN single point, 4 runs (8 atoms): from 12 s (144 k-points, light settings) to 38 s (48 k-points, spin-polarised) on 4 vCPUs, summing to 87 s.", "Our DFT code, r²SCAN relaxation (8 atoms, 162 k-points, 4 steps): 59 s on 4 vCPUs (AMD EPYC 7R43).", "Our DFT code, r²SCAN single point with band energies (8 atoms, 240 k-points, bands at 194 k-points): 18 s on 4 vCPUs (Intel Xeon 6975P-C).", "Our DFT code, r²SCAN single point with density of states (8 atoms, 96 k-points, 768-point k-mesh for the density of states): 17 s on 4 vCPUs (Intel Xeon 6975P-C).", "Our DFT code, r²SCAN+SOC single point with density of states (8 atoms, 96 k-points, 768-point k-mesh for the density of states): 57 s on 4 vCPUs (Intel Xeon 6975P-C).", "Together these used 17 vCPU-minutes."]}}